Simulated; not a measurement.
{"material": "amorphous Ge₁₆Se₅₄S₃₀", "nominal_atomic_percent": {"Ge": 16.0, "S": 30.0, "Se": 54.0}, "how_its_cells_were_made": "A learned potential (a NEP) cooled 6 melts of about 100 atoms (starting temperature 1200 K) at 0.7 K/ps, under 0.3 GPa, and another, PET-MAD, annealed them. VASP, in r²SCAN+rVV10 without spin, then relaxed each glass's atoms and volume at 0 K. The melts were cooled under a load, which was chosen to bring six trial glasses near their measured densities. So fast a quench leaves more disorder than a real glass has, and the composition may really crystallise or unmix.", "cell": "Number 2 of 6. One cell's values scatter about the glass's.", "atoms_in_the_cell": {"Ge": 16, "S": 30, "Se": 54}, "structure": {"method": "A learned potential's quench, last relaxed in r²SCAN+rVV10 by our DFT code.", "cubic_cell_side_angstrom": 14.433, "positions_angstrom": {"Ge": [[10.39, 9.46, 0.93], [12.36, 1.56, 13.21], [10.07, 1.27, 10.56], [1.76, 0.19, 8.61], [13.13, 2.42, 3.39], [13.74, 9.91, 1.61], [3.74, 10.87, 13.24], [3.88, 8.89, 10.47], [13.59, 0.81, 6.35], [2.97, 6.29, 9.28], [12.79, 4.05, 0.29], [5.16, 0.97, 8.94], [12.87, 8.04, 4.26], [8.81, 8.52, 8.53], [11.25, 7.07, 9.23], [3.87, 14.33, 11.74]], "S": [[10.49, 7.8, 7.25], [2.41, 5.16, 3.55], [5.11, 13.49, 10.09], [14.24, 2.47, 14.05], [10.97, 9.19, 13.17], [9.33, 7.4, 10.38], [10.41, 7.38, 1.77], [7.18, 0.96, 7.97], [4.65, 0.66, 4.02], [13.48, 6.56, 5.87], [0.45, 7.66, 6.88], [14.21, 9.87, 13.82], [9.17, 0.11, 12.29], [5.25, 12.15, 2.45], [1.34, 12.43, 8.28], [11.76, 10.89, 1.9], [9.35, 11.29, 6.85], [12.47, 13.31, 6.57], [10.67, 13.13, 12.23], [0.06, 1.6, 8.2], [11.91, 4.95, 9.24], [5.57, 5.81, 0.17], [10.91, 3.0, 14.16], [5.24, 6.63, 5.13], [8.88, 10.76, 8.76], [6.68, 7.15, 3.75], [12.45, 10.59, 13.03], [3.07, 8.39, 8.47], [9.01, 13.53, 3.02], [12.79, 4.44, 2.5]], "Se": [[7.31, 5.26, 2.79], [10.48, 7.73, 3.94], [5.86, 9.77, 13.01], [0.64, 10.85, 3.36], [8.95, 4.26, 4.23], [2.44, 10.56, 11.32], [12.01, 13.16, 8.7], [6.67, 8.09, 7.64], [12.25, 2.61, 5.58], [7.78, 2.92, 0.55], [8.55, 12.57, 1.01], [9.9, 14.25, 8.67], [3.75, 4.44, 0.16], [4.72, 2.88, 10.31], [0.83, 5.3, 9.21], [4.58, 2.21, 2.46], [8.89, 3.33, 10.37], [3.55, 13.41, 3.1], [6.45, 5.98, 8.81], [6.06, 9.82, 10.66], [12.85, 6.01, 13.4], [9.98, 0.88, 2.28], [1.03, 4.28, 11.32], [3.73, 6.74, 11.49], [1.04, 2.04, 3.53], [13.41, 10.31, 4.95], [13.06, 8.39, 10.03], [10.06, 3.99, 8.45], [13.77, 9.26, 7.97], [4.89, 10.25, 3.52], [7.92, 2.3, 4.89], [3.77, 13.17, 13.8], [0.7, 0.04, 4.72], [2.38, 11.69, 6.49], [2.15, 5.6, 1.37], [5.03, 1.85, 12.41], [0.68, 6.09, 12.77], [4.46, 10.92, 7.24], [12.33, 0.46, 2.32], [7.57, 10.97, 5.55], [8.23, 10.32, 1.45], [3.53, 0.94, 7.23], [1.68, 0.42, 10.97], [2.7, 9.67, 0.61], [4.5, 5.06, 7.92], [7.23, 2.99, 7.1], [3.15, 7.0, 4.51], [6.0, 12.52, 6.36], [12.39, 1.7, 10.88], [4.63, 8.84, 1.64], [6.13, 1.31, 0.9], [12.03, 13.75, 13.9], [13.9, 7.61, 2.2], [6.91, 4.54, 13.45]]}}, "density": {"method": "The volume that VASP's r²SCAN+rVV10 gave after the learned potential's quench.", "known_error": "It was about 4% under the measured density in 32 chalcogenide glasses and films.", "g_per_cm3": 3.53}, "thermal_conductivity": {"method": "Calculated by the harmonic theory of Allen and Feldman, in r²SCAN+rVV10 without spin, by our plane-wave PAW DFT code. That relaxed the cell's atoms again at its volume, to 0.003 eV/Å, and found its force constants by perturbation theory, at 300 eV and Γ. They were interpolated to 4×4×4 wavevectors, with the long-ranged forces of the Born charges. A mode's diffusivity sums its couplings to the others by the heat flux, and we gave that sum's delta function a Gaussian's standard deviation of 0.45 meV, which is four spacings of the lower half of the modes. The modes have Bose–Einstein statistics, and the structure is frozen at every temperature. Anharmonicity, the long free paths of sound waves, any electrons' heat and a film's interfaces are left out.", "known_error": "It usually reads low, and it failed its check on changes. For about 35 chalcogenide glasses and films at room temperature, it gave a median of about 0.75 of the measured value, and 0.6 to 1.15 for eight in ten. Most bulk selenides read about 0.7, as did Ge₂Sb₂Te₅, the best-measured film, while one laboratory's films and two Te-rich glasses mostly read high. It followed the changes among bulk Ge–Ga–Se glasses, but among like tellurides it did worse than assuming none. Other temperatures are unchecked, and many such glasses soften or crystallise below 600 K.", "at_300_k_w_per_m_k": 0.119, "along_x_y_and_z_at_300_k_w_per_m_k": [0.106, 0.115, 0.137], "by_temperature_w_per_m_k": {"100 K": 0.11, "150 K": 0.115, "200 K": 0.117, "250 K": 0.119, "300 K": 0.119, "400 K": 0.12, "500 K": 0.12, "600 K": 0.121}}, "dielectric_response": {"method": "Perturbation theory in r²SCAN+rVV10 by our DFT code, on one shifted k-point, with the ions' part from the harmonic modes at Γ. One soft mode can dominate that part in a cell.", "known_error": "These weren't checked against measurements, and defect levels in a quenched cell's gap can inflate them. In 99 chalcogenide cells the electronic constant was a median 6% above that of a method in VASP, and the static one 9%.", "electronic_dielectric_constant": 5.48, "static_dielectric_constant": 6.57, "mean_born_charges_e": {"Ge": 2.34, "S": -0.78, "Se": -0.26}}, "run_times": ["r²SCAN+rVV10 relaxation, perturbation theory with a field and Allen–Feldman sums in our DFT code (100 atoms): 855 s on 16 vCPUs (AMD EPYC)."]}